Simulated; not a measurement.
{"formula": "BaP2O6", "space_group": "P2_12_12_1", "property": "surface energy and band edges", "of": {"face": "(0 1 0)", "termination": "O, with P at 1.37 Å and 2 O at 1.71 Å beneath it as cut"}, "method": {"name": "r²SCAN on a slab, with HSE06 for the band edges that are marked so", "program": "dft", "known_error": "In our tests on ten faces, ionisation energies were on average 0.4 eV off in HSE06 and 0.8 in r²SCAN, and up to 1.1 and 1.7 too low (MgO), and seven faces' affinities 0.3 and 0.4 eV off on average, and up to 0.9 and 1.2; the surface energy is untested."}, "notes": ["The band edges are the crystal's own, and leave out the face's states in the gap.", "The cut isn't flat, but goes round some atoms.", "The cut breaks 13.2 Ba–O (2.82 to 3.11 Å) bonds per nm², for the two new faces together.", "The slab is bare and stoichiometric. A learned potential (PET-OMat) chose its cut and starting positions, from which r²SCAN relaxed it, with its middle held. A reconstruction may have been missed.", "The remaining notes are on the crystal's structure and ground state.", "The gap in r²SCAN is typically 20 to 30% too narrow, by our tests."], "caution": "Some of these results are doubtful; see the notes after them.", "structure": {"cell": {"a": 4.511, "b": 8.35, "c": 13.434}, "sites": [["Ba", "4a", 0.0107, 0.0554, 0.124], ["P", "4a", 0.0368, 0.3234, 0.6536], ["P", "4a", 0.0412, 0.9711, 0.3952], ["O", "4a", -0.0003, 0.868, 0.7402], ["O", "4a", 0.0249, 0.882, 0.2994], ["O", "4a", 0.0309, 0.66, 0.8829], ["O", "4a", 0.0384, 0.3814, 0.0127], ["O", "4a", 0.1319, 0.6391, 0.1155], ["O", "4a", 0.1342, 0.9558, 0.9154]], "relaxed_in": "r²SCAN", "starting_structure": "a measured one from the Crystallography Open Database", "slab": {"atoms": 108, "thickness_A": 25.1, "surface_cell": {"a": 4.51, "b": 13.43, "gamma": 90.0}}}, "values": {"surface_energy_J_per_m2": 0.4, "ionisation_energy_eV": 9.01, "electron_affinity_eV": 2.77, "ionisation_energy_hse06_eV": 9.89, "electron_affinity_hse06_eV": 2.5, "gap_at_face_eV": 5.32, "filled_surface_states_above_valence_top_eV": 0.93, "tensile_surface_stress_averaged_over_directions_N_per_m": 0.5, "outer_atoms_move_out_from_slab_middle_A": {"O": 0.1}}, "ground_state": {"method": "r²SCAN", "program": "dft", "energy_above_hull_meV_per_atom": 0, "magnetic_order": "none"}, "notes_on_the_results": {"notes": ["The gap is wider than any in our tests, so the band edges may be off by more than in those."]}, "run_times": {"this_property": ["The learned potential PET-OMat, first guess at the structure, which DFT may not use (36 atoms): 17 s on 4 vCPUs (AMD EPYC).", "The learned potential PET-OMat, screening and relaxations of candidate slabs, 4 runs: from 2.2 min (at most 128 atoms, 1 face) to 16 min (at most 128 atoms, 11 faces) on 16 vCPUs (AMD EPYC), summing to 28 min.", "r²SCAN relaxation in a fixed cell, 6 runs (8 k-points, cell with vacuum): from 25 s (36 atoms, 10 steps) to 2.3 min (108 atoms, 10 steps) on 16 vCPUs (AMD EPYC), summing to 7.8 min.", "r²SCAN single point, 8 runs (cell with vacuum): from 12 s (72 atoms, 3 k-points) to 63 s (108 atoms, 10 k-points) on 16 vCPUs (AMD EPYC), summing to 4.3 min.", "r²SCAN single point, 4 runs (36 atoms): from 25 s (6 k-points, cell with vacuum) to 39 s (40 k-points) on 4 vCPUs (AMD EPYC), summing to 2.2 min.", "r²SCAN single point with band energies, 3 runs (cell with vacuum): from 80 s (72 atoms, 15 k-points, bands at 22 k-points) to 2.8 min (108 atoms, 10 k-points, bands at 18 k-points) on 16 vCPUs (AMD EPYC), summing to 6.4 min.", "r²SCAN single point with band energies, 2 runs (36 atoms, bands at 1 k-point): 26 s (18 k-points) and 30 s (20 k-points) on 4 vCPUs (AMD EPYC).", "HSE06 single point (36 atoms, 18 k-points): 35 s on 16 vCPUs (AMD EPYC).", "HSE06 single point, 3 runs (cell with vacuum): from 31 s (36 atoms, 6 k-points) to 97 s (72 atoms, 3 k-points) on 16 vCPUs (AMD EPYC), summing to 3.6 min.", "Together these used 14 vCPU-hours.", "These runs were for 3 cuts of its faces together."]}}